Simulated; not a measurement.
{"material": "amorphous Nb₄₄Ta₂₁W₁₈Ti₁₇ oxide", "family": "optical oxide films and glasses", "design": {"base": "Nb", "second": "Ti", "second_percent": 17, "third": "Ta", "third_percent": 21, "fourth": "W", "fourth_percent": 18}, "nominal_atomic_percent": {"Nb": 12.55, "O": 71.47, "Ta": 5.99, "Ti": 4.85, "W": 5.14}, "method": "One cell of this glass, which learned potentials quenched from the melt and DFT then relaxed. One cell's values scatter about the glass's. Springs kept the hot anions from pairing. So fast a quench leaves more disorder than a real glass has, and the composition may really crystallise or unmix. VASP then calculated the cells in r²SCAN+rVV10 at one k-point, without spin. A cell counts as relaxed if no force is over 0.15 eV/Å. A learned potential proposes how the ions follow a strain or a field, and directions in which it slides are pinned. That can leave one cell's modulus a fifth too high. The moduli are Voigt's averages, an upper bound. Neighbours are counted within 1.32 times the cation's usual distance to its three nearest anions, and their means are over the cations. The mean bond length averages each kind of bond's median. The formation energy is from the elements' crystals and molecules, whose runs had their own cutoff and k-meshes, with no correction. The electrons' responses are plain r²SCAN's. The spectrum is of independent electrons on a finer mesh, with the empty bands raised by HSE06's shift. Tauc's line is fitted where α is 30,000 to 200,000 per cm, and no gap is given where it ends well below the cells' lowest transitions. The index is at 633 nm, from ε∞ in a finite field, with that spectrum's dispersion.", "check_against_measurements": {"summary": "Against measurements on dense films and bulk glasses of oxides and oxynitrides, this method's mean error, and its root-mean-square error in a change, were: density 1% low and 5% (45 cases); Young's modulus 18% low and 21% (29 cases); index 1% high and 3% (34 cases); dielectric constant κ 3% low and 37% (76 cases); Tauc gap 13% low and 23% (31 cases, and 1 with no value). Over amorphous materials of all sorts, they were 1% high and 2% for 50 bond lengths, and 1% high and 13% for 53 coordination numbers. No formation energy or thermal conductivity was compared.", "properties": {"density": {"bar": "met", "least_change_taken_as_resolved": "12%"}, "Young's modulus": {"bar": "missed, with an error in a change of 21% (23% among films), against a bar of 11% and 64% for predicting no change", "least_change_taken_as_resolved": "26%"}, "refractive index": {"bar": "missed, with an error in a change of 4.1% among films, against a bar of 3.5% and 19% for predicting no change", "least_change_taken_as_resolved": "7%"}, "dielectric constant κ": {"bar": "missed, with an error in a change of 37% (45% among films), against a bar of 15% and 90% for predicting no change", "least_change_taken_as_resolved": "57%"}, "Tauc gap": {"bar": "missed, with an error in a change of 23%, against a bar of 9% and 39% for predicting no change", "least_change_taken_as_resolved": "26%"}, "mean bond length": {"bar": "missed, with an error in a change of 2.7% among films, against a bar of 2% and 22% for predicting no change", "least_change_taken_as_resolved": "4%"}, "mean coordination number": {"bar": "missed, with an error in a change of 13% (15% among films), against a bar of 10% and 69% for predicting no change", "least_change_taken_as_resolved": "17%"}}}, "atoms_in_the_cell": {"Nb": 12, "O": 70, "Ta": 6, "Ti": 5, "W": 5}, "density_g_per_cm3": 5.256, "youngs_modulus_gpa": 84.775, "mean_coordination": 5.571, "mean_bond_length_angstrom": 1.943, "formation_energy_ev_per_atom": -2.824, "static_dielectric_constant": 24.052, "refractive_index": 2.172, "tauc_gap_ev": 4.061, "bulk_modulus_gpa": 52.583, "shear_modulus_gpa": 34.425, "electronic_dielectric_constant": 4.462, "hse06_gap_between_levels_at_gamma_ev": 4.266, "failures": [], "structure_from_the_learned_potential": {"cubic_cell_side_angstrom": 11.264, "positions_angstrom": {"Nb": [[4.047, 8.841, 7.941], [11.158, 7.765, 5.654], [9.053, 1.895, 8.098], [6.398, 0.415, 6.978], [1.504, 10.309, 1.241], [9.904, 10.784, 10.109], [0.194, 5.354, 10.663], [4.515, 10.758, 3.715], [6.495, 7.686, 3.707], [6.731, 0.471, 0.926], [4.962, 4.574, 3.487], [8.397, 10.824, 4.234]], "O": [[3.803, 7.494, 0.663], [2.505, 9.874, 10.916], [10.216, 10.603, 4.197], [7.67, 7.132, 10.795], [6.96, 4.451, 6.009], [9.662, 1.423, 10.117], [9.467, 3.98, 4.287], [0.214, 9.777, 9.232], [8.295, 3.276, 9.206], [5.029, 0.615, 2.167], [3.786, 5.399, 2.335], [8.412, 1.468, 4.132], [5.283, 1.436, 11.166], [11.128, 10.879, 0.209], [8.163, 4.574, 0.455], [4.535, 5.115, 7.286], [7.424, 6.597, 8.008], [3.684, 5.812, 9.736], [1.068, 5.617, 9.038], [8.201, 10.756, 11.144], [9.198, 8.84, 1.347], [4.078, 3.847, 4.973], [5.113, 6.202, 4.739], [10.633, 3.738, 11.04], [2.805, 1.885, 6.215], [1.071, 6.306, 5.49], [1.291, 8.8, 4.592], [3.376, 9.914, 1.961], [0.035, 5.667, 3.048], [8.881, 8.921, 9.715], [7.432, 0.554, 8.472], [1.233, 1.172, 8.404], [10.029, 0.109, 8.152], [6.472, 5.807, 2.798], [6.739, 7.9, 1.655], [1.059, 0.03, 2.849], [5.384, 2.089, 7.228], [3.651, 3.572, 0.103], [10.254, 7.919, 4.046], [2.721, 7.433, 7.674], [2.372, 3.815, 7.664], [2.923, 10.947, 4.597], [9.972, 5.992, 5.704], [5.663, 0.317, 4.884], [10.829, 6.791, 0.406], [5.655, 5.414, 0.403], [7.834, 10.707, 6.01], [7.351, 7.091, 5.311], [4.525, 8.763, 9.653], [10.552, 2.727, 7.451], [9.931, 7.738, 7.434], [5.083, 8.926, 3.913], [1.758, 5.329, 0.418], [7.957, 2.112, 6.521], [2.461, 10.109, 7.664], [7.778, 9.011, 3.804], [0.07, 9.589, 6.476], [8.804, 6.394, 2.137], [6.532, 3.367, 3.562], [5.942, 9.92, 0.334], [2.474, 1.094, 0.88], [0.667, 8.751, 1.801], [4.108, 2.919, 2.589], [7.83, 1.982, 0.719], [0.635, 0.639, 6.069], [5.116, 10.455, 7.427], [9.747, 5.923, 9.472], [0.742, 3.572, 5.314], [7.448, 11.08, 2.476], [5.276, 7.789, 7.043]], "Ta": [[3.645, 5.627, 0.382], [7.89, 3.147, 4.826], [6.134, 6.122, 6.43], [10.334, 7.531, 2.111], [4.014, 3.231, 6.711], [0.921, 10.621, 4.598]], "Ti": [[1.173, 2.41, 6.878], [2.768, 5.717, 8.237], [7.68, 8.914, 0.302], [8.9, 3.016, 10.884], [4.082, 9.22, 0.294]], "W": [[3.94, 2.049, 1.018], [7.266, 6.002, 1.011], [11.059, 4.983, 4.678], [8.887, 7.279, 8.78], [0.788, 10.761, 7.823]]}}, "structure_relaxed_by_dft": {"cubic_cell_side_angstrom": 11.227, "positions_angstrom": {"Nb": [[4.015, 8.825, 7.884], [11.176, 7.701, 5.689], [9.009, 1.906, 8.088], [6.401, 0.412, 6.936], [1.486, 10.28, 1.263], [9.869, 10.742, 10.088], [0.182, 5.36, 10.646], [4.542, 10.722, 3.686], [6.535, 7.628, 3.675], [6.697, 0.5, 0.924], [4.927, 4.549, 3.492], [8.411, 10.756, 4.186]], "O": [[3.834, 7.476, 0.673], [2.466, 9.809, 10.889], [10.234, 10.534, 4.154], [7.666, 7.104, 10.733], [6.891, 4.403, 5.961], [9.637, 1.426, 10.089], [9.409, 3.992, 4.275], [0.228, 9.735, 9.229], [8.275, 3.287, 9.203], [4.983, 0.644, 2.144], [3.776, 5.367, 2.309], [8.416, 1.447, 4.082], [5.276, 1.493, 11.129], [11.076, 10.853, 0.244], [8.228, 4.584, 0.522], [4.505, 5.107, 7.271], [7.373, 6.574, 7.981], [3.647, 5.841, 9.677], [1.032, 5.662, 9.011], [8.158, 10.763, 11.107], [9.167, 8.834, 1.329], [4.05, 3.795, 4.977], [5.073, 6.17, 4.72], [10.669, 3.697, 10.997], [2.803, 1.855, 6.245], [1.134, 6.229, 5.384], [1.338, 8.729, 4.639], [3.362, 9.882, 1.963], [11.207, 5.648, 2.991], [8.838, 8.919, 9.691], [7.441, 0.537, 8.444], [1.226, 1.189, 8.398], [10.007, 0.104, 8.14], [6.409, 5.775, 2.754], [6.677, 7.888, 1.586], [1.096, 0.05, 2.866], [5.368, 2.064, 7.245], [3.589, 3.578, 0.074], [10.243, 7.873, 4.119], [2.647, 7.434, 7.584], [2.318, 3.827, 7.623], [2.955, 10.87, 4.595], [10.015, 5.914, 5.783], [5.649, 0.358, 4.871], [10.702, 6.76, 0.441], [5.665, 5.372, 0.349], [7.834, 10.658, 5.957], [7.343, 7.042, 5.288], [4.492, 8.721, 9.596], [10.513, 2.721, 7.426], [9.897, 7.724, 7.445], [5.15, 8.907, 3.882], [1.748, 5.403, 0.424], [7.929, 2.092, 6.485], [2.464, 10.106, 7.637], [7.839, 8.941, 3.748], [0.084, 9.561, 6.463], [8.681, 6.465, 2.252], [6.482, 3.331, 3.503], [5.904, 9.934, 0.292], [2.439, 1.07, 0.838], [0.635, 8.722, 1.85], [4.028, 2.913, 2.58], [7.837, 1.99, 0.754], [0.628, 0.638, 6.056], [5.136, 10.395, 7.38], [9.696, 5.873, 9.439], [0.735, 3.502, 5.237], [7.359, 11.014, 2.486], [5.225, 7.753, 6.971]], "Ta": [[3.65, 5.612, 0.356], [7.853, 3.111, 4.776], [6.091, 6.089, 6.411], [10.291, 7.507, 2.156], [4.005, 3.221, 6.725], [0.963, 10.565, 4.613]], "Ti": [[1.16, 2.41, 6.858], [2.708, 5.732, 8.183], [7.665, 8.915, 0.291], [8.918, 3.011, 10.876], [4.071, 9.2, 0.283]], "W": [[3.89, 2.056, 1.001], [7.251, 5.993, 0.997], [11.044, 4.954, 4.648], [8.832, 7.245, 8.777], [0.776, 10.736, 7.817]]}}, "run_times": ["melt and quench on the learned potential PET-MAD-S 1.6 (with VASP's single points, to correct its pressure), 6 runs (98 to 102 atoms): 4,265 to 7,280 s each on 4 vCPUs (AMD EPYC, Intel Xeon).", "r²SCAN+rVV10 relaxation in VASP, 6 runs (98 to 102 atoms): 757 to 4,707 s each on 16 vCPUs (AMD EPYC, Intel Xeon).", "r²SCAN response to a field in VASP, 4 runs (98 to 102 atoms): 2,577 to 5,970 s each on 16 vCPUs (AMD EPYC, Intel Xeon).", "r²SCAN response to a field in VASP (again, by damped steps, as the Born charges had missed their sum rule), 3 runs (98 to 102 atoms): 6,529 to 11,676 s each on 16 vCPUs (AMD EPYC).", "r²SCAN+rVV10 force constants in VASP, 4 runs (98 to 102 atoms): 975 to 1,585 s each on 16 vCPUs (AMD EPYC, Intel Xeon).", "r²SCAN+rVV10 elastic constants in VASP, 6 runs (98 to 102 atoms): 1,359 to 2,077 s each on 16 vCPUs (AMD EPYC, Intel Xeon).", "HSE06 levels in VASP, 4 runs (98 to 102 atoms): 283 to 361 s each on 16 vCPUs (AMD EPYC).", "r²SCAN optical spectrum in VASP, 4 runs (98 to 102 atoms): 725 to 1,164 s each on 16 vCPUs (AMD EPYC, Intel Xeon)."]}